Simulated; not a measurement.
{"formula": "Fe2SnBr8", "space_group": "C2/m", "property": "band gap", "method": {"name": "HSE06, without phonons or spin–orbit coupling, but for the values that name the coupling", "program": "dft", "known_error": "In our tests on 44 magnetic insulators of 3d metals, HSE06 missed the measured gap, mostly an edge of absorption, by 0.7 eV on average, and was usually too wide."}, "notes": ["That is with the moments along c, and is only an estimate, since a magnet's band edges may be other states in the two methods.", "Coordinates of k are in the reciprocal axes of the conventional cell.", "The remaining notes are on the crystal's structure and ground state.", "r²SCAN+U+rVV10 can choose the wrong magnetic order, or give one to a crystal that really has none."], "structure": {"cell": {"a": 13.889, "b": 7.886, "c": 6.655, "beta": 96.85}, "sites": [["Fe", "4i", 0.185, 0, 0.6314], ["Sn", "2a", 0, 0, 0], ["Br", "4i", 0.182, 0, 0.2743], ["Br", "4i", 0.3458, 0, 0.7662], ["Br", "8j", 0.0961, 0.2342, 0.7418]], "relaxed_in": "r²SCAN+U+rVV10 (U = 2.5 eV on Fe)", "starting_structure": "a calculated one, made by putting other elements into a structure from the Materials Project or the Crystallography Open Database and relaxing it with the learned potential PET-OMat"}, "values": {"band_gap_eV": 1.91, "gap_type": "direct", "valence_top_at": "zone-boundary point k = (1, 0, 0)", "conduction_bottom_at": "zone-boundary point k = (1, 0, 0)", "least_direct_gap_eV": 1.91, "band_gap_with_spin_orbit_eV": 1.9, "sizes_of_the_largest_moments_within_atomic_spheres_μB": {"Fe": 3.88, "Br": 0.17}}, "ground_state": {"method": "r²SCAN+U+rVV10", "program": "dft", "energy_above_hull_meV_per_atom": 137, "band_gap_eV": 1.3, "band_gap_with_spin_orbit_eV": 1.29, "magnetic_order": "antiferromagnetic"}, "notes_on_the_results": {"notes": ["The gap with spin–orbit coupling is HSE06's, less the 0.01 eV that the coupling takes from the gap in r²SCAN+U+rVV10 on this structure."]}, "run_times": {"this_property": ["HSE06 single point with band energies (11 atoms, 30 k-points, bands at 4 k-points, spin-polarised): 74 s on 16 vCPUs (Intel Xeon)."]}}